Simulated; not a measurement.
{"formula": "SrIr4SnP2", "space_group": "P4/mmm", "property": "relaxed structure and formation energy", "method": {"name": "r²SCAN", "program": "our DFT code", "known_error": "On compounds other than oxides and halides in our tests, it missed measured formation enthalpies by 0.06 eV per atom and volumes by 1.6% on average. Its competing phases and elements may have used any of our builds. Put on one zero, their energies agreed within 0.13 meV per atom in nine of ten, but about one magnetic run in fifty ended in another state."}, "notes": ["A learned potential took the relaxation's first steps, and DFT finished it. No distortion of lower symmetry was looked for, except any that an order of spins or orbitals brings, so the crystal may be unstable against one.", "The values with spin–orbit coupling rest on a further run, with no atom moved. All the others leave it out. In our tests on six compounds, our DFT code and VASP differed by 0.01 eV per atom on average in the coupling's effect on the formation energy.", "The hull is built from a list of measured and predicted phases of these elements, in the same method. Most of those were relaxed by a learned potential and then loosely by DFT, which in a few left the potential's cell as it was.", "In our tests the cohesive energies of 22 transition metals missed by 0.4 eV per atom on average, and a compound carries its elements' errors in proportion.", "The states at the Fermi level are averaged over about 0.1 eV.", "Our list of phases has no other structure of this formula, so none was compared.", "r²SCAN puts grey tin, the reference for Sn, about 0.1 eV per atom too far below white tin, the metal (against the real difference in Mehl et al., arXiv:2010.07168). So a metal's formation energy can be about 0.1 eV too high for each Sn atom, as our fit to measured intermetallics also finds, with a wide scatter. That changes its energy above the hull only where elemental Sn is a competing phase."], "structure": {"cell": {"a": 4.065, "c": 8.952}, "sites": [["Sr", "1a", 0, 0, 0], ["Ir", "4i", 0, 0.5, 0.2992], ["Sn", "1b", 0, 0, 0.5], ["P", "2h", 0.5, 0.5, 0.1837]], "relaxed_in": "r²SCAN", "before_relaxation": {"source": "a calculated one from the Alexandria database", "space_group": "P4/mmm", "cell": {"a": 4.096, "c": 8.96}, "sites": [["Sr", "1a", 0, 0, 0], ["Ir", "4i", 0, 0.5, 0.2973], ["Sn", "1b", 0, 0, 0.5], ["P", "2h", 0.5, 0.5, 0.1793]]}}, "values": {"formation_energy_eV_per_atom": -0.652, "energy_above_hull_meV_per_atom": 60, "cohesive_energy_eV_per_atom": 5.69, "band_gap_eV": 0.0, "states_at_fermi_level_per_eV_per_atom": 0.32, "unenhanced_sommerfeld_coefficient_mJ_per_K2_per_mol_of_atoms": 0.75, "density_g_per_cm3": 11.64, "volume_Å3_per_atom": 18.49, "magnetic_order": "none", "formation_energy_with_spin_orbit_eV_per_atom": -0.623, "band_gap_with_spin_orbit_eV": 0.0, "states_at_fermi_level_with_spin_orbit_per_eV_per_atom": 0.33, "dimensions_of_bonding": 3, "is_polar": false, "nearest_neighbours_Å": {"Ir–P": 2.28, "Ir–Sn": 2.71, "Sr–P": 3.31}, "neighbours": {"Sr": "8 P at 3.31 Å [SrP₈ cube]", "Ir": "2 P at 2.28 Å (126° apart), 2 Sn at 2.71 Å and 4 Ir at 2.87 Å", "Sn": "8 Ir at 2.71 Å [distorted cube]", "P": "4 Ir at 2.28 Å and 4 Sr at 3.31 Å"}, "shortest_distances_of_other_pairs_Å": {"Sr–Ir": 3.36}, "lowest_mixture_of_other_formulas": [{"formula": "SrIr2P2", "space_group": "P3_221", "share_of_atoms": 0.625, "formation_energy_eV_per_atom": -1.037, "structure_is_from": "the Materials Project"}, {"formula": "IrSn", "space_group": "P6_3/mmc", "share_of_atoms": 0.25, "formation_energy_eV_per_atom": -0.253, "structure_is_from": "the Materials Project"}, {"formula": "Ir", "share_of_atoms": 0.125}], "energy_above_that_mixture_meV_per_atom": 60}, "notes_on_the_results": {"notes": ["Through its 8 P, Sr shares faces with 4 Sr, and edges with 4 Sr. That count leaves out Ir and Sn.", "The formation energy is relative to fcc Sr (ferromagnetic in r²SCAN, unlike the real metal; the moments lower that metal by about 8 meV per Sr atom), fcc Ir, grey Sn and black P (measured enthalpies usually start from red P or else from white P, which lies higher).", "No lower state came from starting with parallel spins."]}, "run_times": {"relaxation_and_ground_state": ["The learned potential PET-MAD, first guess at the structure, which DFT may not use (8 atoms): 16 s on 4 vCPUs (Intel Xeon).", "Our DFT code, r²SCAN single point, 5 runs (8 atoms): from 7 s (216 k-points, spin-polarised, light settings) to 10 s (576 k-points) on 4 vCPUs, summing to 41 s.", "Our DFT code, r²SCAN relaxation (8 atoms, 294 k-points, 6 steps): 13 s on 4 vCPUs (AMD EPYC).", "Our DFT code, r²SCAN single point with band energies (8 atoms, 294 k-points, bands at 148 k-points): 13 s on 4 vCPUs (AMD EPYC).", "Our DFT code, r²SCAN single point with density of states (8 atoms, 128 k-points, 1,024-point k-mesh for the density of states): 12 s on 4 vCPUs (AMD EPYC).", "Our DFT code, r²SCAN+SOC single point with density of states (8 atoms, 128 k-points, 1,024-point k-mesh for the density of states): 11 s on 16 vCPUs (AMD EPYC).", "Together these used 9.3 vCPU-minutes."]}}